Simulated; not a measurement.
{"formula": "SrHfGe2O7", "space_group": "C2", "property": "lattice thermal conductivity", "of": {"temperature_K": 300}, "method": {"name": "the phonons' Boltzmann equation with three-phonon, four-phonon and isotope scattering, and wave-like tunnelling between branches, on forces from r²SCAN", "program": "The DFT code, phono3py 4.13 and FourPhonon 1.3, with our own scripts for the force constants", "known_error": "In our test of r²SCAN near 300 K on 44 crystals that are bonded in three dimensions, it lay typically 13% above single crystals' measured values and 50% above polycrystals', and one in ten was off by a factor of 2."}, "notes": ["The crystal is taken as perfectly ordered, and any mixing of its elements on one kind of site, as in a solid solution, would usually lower the conductivity, and greatly if their masses differ widely.", "The conductivity is a mean over directions, for the perfect lattice as it is at 0 K, whether or not that survives to this temperature.", "The force constants were fitted to the forces in 142 randomly displaced supercells, with Born charges found by perturbation theory with r²SCAN.", "The strongest bonds set the cubic forces' share, which says little of a loosely held atom.", "The carriers' medians are weighted by the heat that each mode carries, and that of the free path needn't be the product of the other two. These medians follow whichever modes still carry the heat, so more scattering can raise them.", "The carriers' speed along a direction is only its part that way, and the figures that name no direction are of the mean.", "Branches are counted from the lowest at each wavevector.", "The phonons' mesh has 770 wavevectors, and a listed mode's share of the heat is that of all its equivalent wavevectors together. The modes nearest Γ also stand for the longer waves that the mesh misses, so their shares, and those of the lowest frequencies, depend on the mesh.", "Tunnelling between branches is in the conductivity, and is left out of the shares of the heat and of the medians.", "Wavevectors q are in the reciprocal axes of the conventional cell.", "The values leave out spin–orbit coupling.", "The remaining notes are on the crystal's structure and ground state.", "The gap in r²SCAN is typically 20 to 30% too narrow, by our tests."], "values": {"conductivity_W_per_m_K": 3.3, "conductivity_by_axis_W_per_m_K": {"a": 3.4, "b": 2.3, "c": 4.2}, "principal_conductivities_W_per_m_K": [2.3, 3.2, 4.6], "isotopically_pure_conductivity_W_per_m_K": 3.3, "conductivity_in_100_nm_grains_W_per_m_K": 2.5, "conductivity_by_axis_within_one_100_nm_grain_W_per_m_K": {"a": 2.6, "b": 1.7, "c": 2.9}, "frequency_below_which_heat_is_carried_in_100_nm_grains_cm-1": {"50%": 83, "90%": 278}, "percent_of_heat_by_the_lowest_three_branches_in_100_nm_grains": 55, "lattice_thermal_diffusivity_mm2_per_s": 1.5, "isochoric_heat_capacity_MJ_per_m3_K": 2.25, "heat_carriers": {"median_free_path_nm": 19, "median_speed_km_per_s": 2.8, "median_lifetime_ps": 5.6, "percent_of_heat_capacity_that_carries_half_the_heat": 0.75}, "heat_carriers_along_the_best_direction": {"median_speed_km_per_s": 2.5, "median_lifetime_ps": 6.4, "percent_of_heat_capacity_that_carries_half_the_heat": 0.45}, "heat_carriers_along_the_worst_direction": {"median_speed_km_per_s": 2.1, "median_lifetime_ps": 6.1, "percent_of_heat_capacity_that_carries_half_the_heat": 0.29}, "frequency_below_which_heat_is_carried_cm-1": {"50%": 55, "90%": 234}, "percent_of_heat_by_frequency_cm-1": {"0 to 50": 46, "50 to 100": 27, "100 to 150": 10, "150 to 200": 6, "200 to 250": 3, "250 to 300": 3, "300 to 350": 2, "over 350": 4}, "percent_of_heat_by_branch": {"1": 25, "2": 24, "3": 17, "4": 12, "5": 2, "6": 2, "7 to 33": 18}, "modes_that_carry_the_most_heat": [{"branch": 3, "at": "q = (0, 0, 1/11)", "equivalent_wavevectors": 2, "frequency_cm-1": 37, "speed_km_per_s": 6.1, "lifetime_ps": 38, "percent_of_heat": 5.3}, {"branch": 1, "at": "q = (1/7, 0, 0)", "equivalent_wavevectors": 2, "frequency_cm-1": 22, "speed_km_per_s": 3.5, "lifetime_ps": 60, "percent_of_heat": 3.0}, {"branch": 1, "at": "q = (0, 0, 1/11)", "equivalent_wavevectors": 2, "frequency_cm-1": 22, "speed_km_per_s": 3.9, "lifetime_ps": 42, "percent_of_heat": 2.4}, {"branch": 2, "at": "q = (1/7, 0, −1/11)", "equivalent_wavevectors": 2, "frequency_cm-1": 24, "speed_km_per_s": 3.0, "lifetime_ps": 61, "percent_of_heat": 2.2}, {"branch": 3, "at": "q = (0, 1/5, 0)", "equivalent_wavevectors": 2, "frequency_cm-1": 39, "speed_km_per_s": 5.0, "lifetime_ps": 18, "percent_of_heat": 2.1}, {"branch": 2, "at": "q = (0, 1/5, 1/11)", "equivalent_wavevectors": 4, "frequency_cm-1": 30, "speed_km_per_s": 3.4, "lifetime_ps": 24, "percent_of_heat": 2.1}, {"branch": 2, "at": "q = (0, 0, 1/11)", "equivalent_wavevectors": 2, "frequency_cm-1": 23, "speed_km_per_s": 3.3, "lifetime_ps": 50, "percent_of_heat": 2.1}, {"branch": 1, "at": "q = (0, 1/5, 2/11)", "equivalent_wavevectors": 4, "frequency_cm-1": 40, "speed_km_per_s": 3.4, "lifetime_ps": 28, "percent_of_heat": 1.9}], "heat_capacity_weighted_anharmonic_linewidth_percent_of_frequency": 2.8, "cubic_forces_at_classical_thermal_displacements_percent_of_harmonic": 15, "four_phonon_percent_of_heat_carrying_phonons_scattering": 14, "tunnelling_percent_of_conductivity": 10}, "structure": {"cell": {"a": 7.2, "b": 8.835, "c": 4.846, "beta": 100.15}, "sites": [["Sr", "2a", 0, 0, 0], ["Hf", "2a", 0, 0.5949, 0], ["Ge", "4c", 0.2165, 0.2713, 0.4275], ["O", "2b", 0, 0.1935, 0.5], ["O", "4c", 0.1224, 0.7771, 0.2628], ["O", "4c", 0.1758, 0.439, 0.235], ["O", "4c", 0.2169, 0.6284, 0.7846]], "relaxed_in": "r²SCAN", "starting_structure": "a calculated one from the Open Quantum Materials Database"}, "ground_state": {"method": "r²SCAN", "program": "dft", "energy_above_hull_meV_per_atom": 10, "magnetic_order": "none"}, "notes_on_the_results": {"notes": ["The direction of the lowest principal value lies along b.", "The conductivity would be 17% higher without four-phonon scattering, and unchanged in the relaxation-time approximation.", "Our own correction for the longest sound waves, which phono3py's mesh samples poorly, gives 13% of the conductivity.", "The grains' walls are taken to scatter every phonon. The conductivity in grains includes 0.33 W/(m K) of tunnelling, which was calculated again with the walls' scattering added to the modes' widths. The values by axis within one grain include tunnelling.", "Tunnelling isn't calculated again for the mean values without four-phonon scattering and with one isotope of each element, but is held at 0.32 W/(m K).", "By the fitted force constants, the lowest optical mode at Γ is 59 cm⁻¹, moving the atoms mostly along c, with 75% of its kinetic energy on Sr and 12% on Hf; and the lowest mode of the waves that double the cell, at q = (1/2, 1/2, 0), is 46 cm⁻¹, with 38% of its kinetic energy on Hf, 23% on Sr, 21% on Ge and 18% on O. A mode can be low because its atoms are heavy, so these shares needn't show which atom is held most loosely.", "A separate calculation of its harmonic spectrum, by frozen waves, found no imaginary mode at its own wavevectors."]}, "run_times": {"this_property": ["Drawing of randomly displaced supercells: 1 s on 4 vCPUs (Intel Xeon).", "r²SCAN single point, 118 runs: from 10 s (33 atoms, 6 k-points) to 25 s (55 atoms, 6 k-points) on 4 vCPUs (AMD EPYC), summing to 33 min.", "r²SCAN single point, 28 runs: from 9 s (55 atoms, 2×2×2 k-mesh) to 16 s (55 atoms, 12 k-points) on 16 vCPUs (AMD EPYC), summing to 5.2 min.", "r²SCAN DFPT permittivity and Born charges with their ground state (11 atoms, 64 k-points, further k-points of its own for the field's response): 13 s on 16 vCPUs (AMD EPYC).", "phono3py and FourPhonon, phonon Boltzmann transport with three-phonon scattering and randomly sampled four-phonon processes, after a fit of force constants to given forces (11 atoms, 770 three-phonon q-points): 5.3 min on 16 vCPUs (AMD EPYC).", "Together these used 5.1 vCPU-hours."]}}